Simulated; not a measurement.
{"formula": "Ca3Ge2", "space_group": "P4/mbm", "property": "Bader charges", "method": {"name": "r²SCAN, with Bader's analysis of the density", "program": "our DFT code", "known_error": "In our tests on over 100 crystals, our DFT code's and VASP's mean charges of an element differed by 0.01 e in the median, and by about 0.3 e at most, in perchlorates, where our DFT code's match a calculation with all the electrons."}, "notes": ["Sites are numbered by element in the order of the structure's list, and are given only where an element's atoms differ by 0.05 e or more.", "A Bader charge is not an oxidation state: in a salt it's usually smaller, and in an alloy it also counts how the atoms share the space.", "Our own script averages the atoms' charges, and gives any maximum of the density on a bond between two like atoms of a non-metal or metalloid to those atoms.", "Electrons between the atoms, as in an electride, count as an atom's unless the density has a maximum there."], "structure": {"cell": {"a": 7.816, "c": 4.382}, "sites": [["Ca", "2a", 0, 0, 0], ["Ca", "4h", 0.1715, 0.6715, 0.5], ["Ge", "4g", 0.3841, 0.8841, 0]], "relaxed_in": "r²SCAN", "starting_structure": "a calculated one from the Alexandria database"}, "values": {"mean_charges_e": {"Ca": 1.23, "Ge": -1.82}, "charges_of_unlike_sites_e": {"Ca1": 1.04, "Ca2": 1.33}, "mean_basin_volumes_Å3": {"Ca": 17.5, "Ge": 40.1}, "electrons_outside_the_atoms_per_formula_unit": null}, "ground_state": {"method": "r²SCAN", "program": "our DFT code", "energy_above_hull_meV_per_atom": 78, "magnetic_order": "antiferromagnetic", "kind_of_order_is_decided_in_this_method": false}, "notes_on_the_results": {"notes": ["The density has maxima away from the nuclei, whose electrons belong to no atom.", "Some maxima of the density away from the nuclei are so faint that a small change of the density could remove them, so we give no value for the electrons outside the atoms. Summed over a formula unit's atoms, the charges equal the number of those electrons, so the mean charges share that doubt.", "The remaining notes are on the crystal's structure and ground state.", "The magnetic order is undecided, since the lowest states are too close to rank with confidence. Each spin is spread over several atoms or lies between them. The spin density's absolute value adds up to 0.63 μB per formula unit, and the moments within atomic spheres, without their signs, to 0.03. The state that counts as parallel spins has a net moment of 0.47 μB per formula unit, though part of that state's own spin density is opposed, so that its absolute value adds up to 0.75. DFT often gives a metal weak moments that the real one lacks, so this one's may not be real."]}, "run_times": {"this_property": ["Our DFT code, r²SCAN single point with Bader charges (20 atoms, 192 k-points, spin-polarised): 12 min on 4 vCPUs (Intel Xeon).", "Our DFT code, r²SCAN single point with Bader charges (20 atoms, 192 k-points, spin-polarised): 5.5 min on 16 vCPUs (Intel Xeon).", "Together these used 2.2 vCPU-hours."]}}